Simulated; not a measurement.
{"formula": "Mg2PdPt", "space_group": "Fm-3m", "property": "relaxed structure and formation energy", "method": {"name": "r²SCAN", "program": "our DFT code", "known_error": "On alloys and other crystals with few anions or none in our tests, it missed measured formation enthalpies by 0.05 eV per atom and volumes by 1.5% on average. Its competing phases and elements may have used any of our builds. Put on one zero, their energies agreed within 0.13 meV per atom in nine of ten, but about one magnetic run in fifty ended in another state."}, "notes": ["A learned potential took the relaxation's first steps, and DFT finished it. No distortion of lower symmetry was looked for, except any that an order of spins or orbitals brings, so the crystal may be unstable against one.", "The values with spin–orbit coupling rest on a further run, with no atom moved. All the others leave it out. In our tests on six compounds, our DFT code and VASP differed by 0.01 eV per atom on average in the coupling's effect on the formation energy.", "The hull is built from a list of measured and predicted phases of these elements, in the same method. Most of those were relaxed by a learned potential and then loosely by DFT, which in a few left the potential's cell as it was.", "In our tests the cohesive energies of 22 transition metals missed by 0.4 eV per atom on average, and a compound carries its elements' errors in proportion.", "The states at the Fermi level are averaged over about 0.1 eV.", "The formation energy is relative to hcp Mg, fcc Pd (ferromagnetic in r²SCAN, unlike the real metal; the moments lower that metal by about 10 meV per Pd atom) and fcc Pt.", "The relaxed crystal is itself among the listed phases, one from the Materials Project."], "structure": {"cell": {"a": 6.289}, "sites": [["Mg", "8c", 0.25, 0.25, 0.25], ["Pd", "4a", 0, 0, 0], ["Pt", "4b", 0.5, 0.5, 0.5]], "relaxed_in": "r²SCAN", "before_relaxation": {"source": "a calculated one from the Alexandria database", "space_group": "Fm-3m", "cell": {"a": 6.344}, "sites": [["Mg", "8c", 0.25, 0.25, 0.25], ["Pd", "4a", 0, 0, 0], ["Pt", "4b", 0.5, 0.5, 0.5]]}}, "values": {"formation_energy_eV_per_atom": -0.823, "energy_above_hull_meV_per_atom": 6, "cohesive_energy_eV_per_atom": 4.12, "band_gap_eV": 0.0, "states_at_fermi_level_per_eV_per_atom": 0.33, "unenhanced_sommerfeld_coefficient_mJ_per_K2_per_mol_of_atoms": 0.78, "density_g_per_cm3": 9.35, "volume_Å3_per_atom": 15.55, "magnetic_order": "none", "formation_energy_with_spin_orbit_eV_per_atom": -0.799, "band_gap_with_spin_orbit_eV": 0.0, "states_at_fermi_level_with_spin_orbit_per_eV_per_atom": 0.33, "dimensions_of_bonding": 3, "is_polar": false, "nearest_neighbours_Å": {"Mg–Pd": 2.72, "Mg–Pt": 2.72}, "neighbours": {"Mg": "4 Pd at 2.72 Å, 4 Pt at 2.72 Å and 6 Mg at 3.14 Å", "Pd": "8 Mg at 2.72 Å and 6 Pt at 3.14 Å", "Pt": "8 Mg at 2.72 Å and 6 Pd at 3.14 Å"}, "lowest_mixture_of_other_formulas": [{"formula": "Mg3Pd2Pt", "space_group": "P-3m1", "share_of_atoms": 0.667, "formation_energy_eV_per_atom": -0.789, "structure_is_from": "Alexandria"}, {"formula": "Mg6PdPt5", "space_group": "Cmmm", "share_of_atoms": 0.333, "formation_energy_eV_per_atom": -0.882, "structure_is_from": "Alexandria"}], "energy_above_that_mixture_meV_per_atom": -3}, "notes_on_the_results": {"notes": ["The crystal lies 6 meV per atom above another structure of this formula, one from OQMD in space group I4/mmm. That structure has a formation energy of −0.829 eV per atom and 15.5 Å³ per atom, and is listed with 4 atoms in its primitive cell. On its own mesh of k-points, that structure's gap is zero in r²SCAN.", "No lower state came from starting with parallel spins."]}, "run_times": {"relaxation_and_ground_state": ["The learned potential PET-MAD, first guess at the structure, which DFT may not use (4 atoms): 13 s on 4 vCPUs (AMD EPYC).", "Our DFT code, r²SCAN single point, 4 runs (4 atoms): from 4 s (8×8×8 k-mesh, light settings) to 7 s (5×5×5 k-mesh, spin-polarised) on 4 vCPUs (Intel Xeon), summing to 23 s.", "Our DFT code, r²SCAN relaxation, 2 runs (4 atoms, 4 steps): 7 s (9×9×9 k-mesh) and 13 s (15×15×15 k-mesh) on 4 vCPUs (Intel Xeon).", "Our DFT code, r²SCAN single point with band energies (4 atoms, 9×9×9 k-mesh, bands at 132 k-points): 7 s on 4 vCPUs (Intel Xeon).", "Our DFT code, r²SCAN single point with density of states (4 atoms, 13×13×13 k-mesh): 10 s on 4 vCPUs (Intel Xeon).", "Our DFT code, r²SCAN+SOC single point with density of states (4 atoms, 13×13×13 k-mesh): 10 s on 16 vCPUs (Intel Xeon).", "Together these used 7.5 vCPU-minutes."]}}